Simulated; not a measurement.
{"formula": "MnNiPt6", "space_group": "P4/mmm", "property": "altermagnetism and spin splitting", "method": {"name": "r²SCAN", "program": "dft", "known_error": "Its classing of a given order agreed with a second analysis for all 137 antiferromagnets in our tests, so it is as sure as the calculated order and structure."}, "notes": ["The values leave out spin–orbit coupling.", "The remaining notes are on the crystal's structure and ground state.", "r²SCAN can give a metal moments that are too large, or that the real one lacks, and can choose the wrong order."], "caution": "The crystal's structure or ground state is in some doubt; see the notes after the results.", "structure": {"cell": {"a": 3.88, "c": 7.778}, "sites": [["Mn", "1a", 0, 0, 0], ["Ni", "1b", 0, 0, 0.5], ["Pt", "1c", 0.5, 0.5, 0], ["Pt", "1d", 0.5, 0.5, 0.5], ["Pt", "4i", 0, 0.5, 0.2537]], "relaxed_in": "r²SCAN", "starting_structure": "a calculated one from the Alexandria database"}, "values": {"is_altermagnet": false, "largest_spin_moment_within_a_sphere_μB": 4.08}, "ground_state": {"method": "r²SCAN", "program": "dft", "energy_above_hull_meV_per_atom": 15, "magnetic_order": "antiferromagnetic"}, "notes_on_the_results": {"notes": ["In the calculated order, spins are opposed in half of the Mn–Mn pairs at 3.88 Å and in half of the Ni–Ni pairs at 3.88 Å. The real crystal's pattern can be another.", "It isn't an altermagnet, since a translation takes one spin's atoms to the other's, which makes the two spins' bands the same at every k-point. None of the orders that were searched is one.", "The remaining notes are on the crystal's structure and ground state.", "In its magnetic order, a distortion strains the crystal by up to 0.5% and shifts atoms by up to 0.02 Å, which is averaged out in the structure that is given."]}}